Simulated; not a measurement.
{"formula": "Sr2Au4SnSb3", "space_group": "P-4m2", "property": "relaxed structure and formation energy", "method": {"name": "r²SCAN+rVV10", "program": "dft"}, "notes": ["A learned potential took the relaxation's first steps, and DFT finished it. No distortion of lower symmetry was looked for, except any that an order of spins or orbitals brings, so the crystal may be unstable against one.", "The values with spin–orbit coupling rest on a further run, with no atom moved. All the others leave it out.", "The hull is built from a list of measured and predicted phases of these elements, in the same method. Most of those were relaxed by a learned potential and then loosely by DFT, which in a few left the potential's cell as it was.", "In our tests the cohesive energies of 22 transition metals missed by 0.4 eV per atom on average, and a compound carries its elements' errors in proportion.", "The states at the Fermi level are averaged over about 0.1 eV.", "A label such as Au1 counts that element's sites, in the structure's order.", "Our list of phases has no other structure of this formula, so none was compared."], "values": {"formation_energy_eV_per_atom": -0.579, "energy_above_hull_meV_per_atom": 58, "cohesive_energy_eV_per_atom": 3.68, "band_gap_eV": 0.0, "states_at_fermi_level_per_eV_per_atom": 0.34, "unenhanced_sommerfeld_coefficient_mJ_per_K2_per_mol_of_atoms": 0.8, "density_g_per_cm3": 9.53, "volume_Å3_per_atom": 25.23, "magnetic_order": "none", "formation_energy_with_spin_orbit_eV_per_atom": -0.584, "band_gap_with_spin_orbit_eV": 0.0, "states_at_fermi_level_with_spin_orbit_per_eV_per_atom": 0.35, "dimensions_of_bonding": 3, "is_polar": false, "nearest_neighbours_Å": {"Au–Sb": 2.65, "Au–Sn": 2.82, "Sr–Sb": 3.54}, "neighbours": {"Sr": "6 Sb (4 at 3.54 and 2 at 3.82 Å), 8 Au (4 at 3.57 and 4 at 3.63 Å) and 2 Sn at 3.82 Å [1 more Sb at 4.18 Å]", "Au1 and Au2": "4 Sb at 2.79 Å, 4 Au at 3.33 Å and 4 Sr at 3.57 Å", "Au3": "3 Sb (1 at 2.65 and 2 at 2.82 Å), 2 Sn at 2.82 Å and 4 Sr at 3.63 Å", "Sn": "4 Au at 2.82 Å, 4 Sb at 3.33 Å and 4 Sr at 3.82 Å [distorted cuboctahedron]", "Sb1": "4 Au at 2.82 Å, 4 Sn at 3.33 Å and 4 Sr at 3.82 Å [distorted cuboctahedron]", "Sb2": "5 Au (1 at 2.65 and 4 at 2.79 Å) and 4 Sr at 3.54 Å [1 more Sr at 4.18 Å]"}, "lowest_mixture_of_other_formulas": [{"formula": "SrAuSb", "space_group": "P6_3/mmc", "share_of_atoms": 0.6, "formation_energy_eV_per_atom": -1.002}, {"formula": "AuSnSb", "space_group": "Pbca", "share_of_atoms": 0.3, "formation_energy_eV_per_atom": -0.118, "structure_is_by_analogy": true}, {"formula": "Au", "share_of_atoms": 0.1}], "energy_above_that_mixture_meV_per_atom": 58}, "structure": {"cell": {"a": 4.705, "c": 11.394}, "sites": [["Sr", "2g", 0, 0.5, 0.2361], ["Au", "1a", 0, 0, 0], ["Au", "1b", 0.5, 0.5, 0], ["Au", "2g", 0, 0.5, 0.6366], ["Sn", "1c", 0.5, 0.5, 0.5], ["Sb", "1d", 0, 0, 0.5], ["Sb", "2g", 0, 0.5, 0.8689]], "relaxed_in": "r²SCAN+rVV10", "before_relaxation": {"source": "a calculated one from the Alexandria database", "space_group": "P-4m2", "cell": {"a": 4.758, "c": 11.624}, "sites": [["Sr", "2g", 0, 0.5, 0.2348], ["Au", "1a", 0, 0, 0], ["Au", "1b", 0.5, 0.5, 0], ["Au", "2g", 0, 0.5, 0.6388], ["Sn", "1c", 0.5, 0.5, 0.5], ["Sb", "1d", 0, 0, 0.5], ["Sb", "2g", 0, 0.5, 0.8695]]}}, "notes_on_the_results": {"notes": ["The formation energy is relative to fcc Sr (ferromagnetic in r²SCAN+rVV10, unlike the real metal; the moments lower that metal by about 8 meV per Sr atom), fcc Au, grey Sn and rhombohedral Sb.", "No lower state came from starting with parallel spins."], "on_the_method": {"known_error": "On compounds with a large volume per atom in our tests, it missed measured formation enthalpies by 0.06 eV per atom and volumes by 1.7% on average. Its competing phases and elements may have used any of our builds. Put on one zero, their energies agreed within 0.13 meV per atom in nine of ten, but about one magnetic run in fifty ended in another state."}}, "run_times": {"relaxation_and_ground_state": ["The learned potential PET-MAD, first guess at the structure, which DFT may not use (10 atoms): 15 s on 4 vCPUs (AMD EPYC).", "r²SCAN+rVV10 single point, 5 runs (10 atoms): from 12 s (128 k-points, light settings) to 28 s (384 k-points) on 4 vCPUs (AMD EPYC), summing to 1.7 min.", "r²SCAN+rVV10 relaxation (10 atoms, 144 k-points, 5 steps): 14 s on 16 vCPUs (AMD EPYC).", "r²SCAN+rVV10 single point with band energies (10 atoms, 196 k-points, bands at 101 k-points): 14 s on 16 vCPUs (AMD EPYC).", "r²SCAN+rVV10 single point with density of states (10 atoms, 72 k-points, 576-point k-mesh for the density of states): 10 s on 16 vCPUs (AMD EPYC).", "r²SCAN+rVV10+SOC single point with density of states (10 atoms, 72 k-points, 576-point k-mesh for the density of states): 41 s on 16 vCPUs (AMD EPYC).", "Together these used 29 vCPU-minutes."]}}